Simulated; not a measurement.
{"formula": "RbNaCdTe2", "space_group": "I-4m2", "property": "band gap", "method": {"name": "HSE06, without phonons or spin–orbit coupling, but for the values that name the coupling", "program": "dft", "known_error": "In our tests on 150 semiconductors to which it gave 1 to 4 eV, HSE06 missed the measured gap by 0.3 eV on average, and was up to about 1 eV too narrow in ionic ones."}, "notes": ["The change that spin–orbit coupling makes to the gap is from HSE06 made self-consistent with it.", "In our tests on 16 gaps under 4 eV, HSE06 with the coupling was 0.2 eV narrower than measured on average, and it can be 1 eV narrower in an ionic crystal."], "values": {"band_gap_eV": 1.86, "gap_type": "direct", "valence_top_at": "Γ", "conduction_bottom_at": "Γ", "least_direct_gap_eV": 1.86, "band_gap_with_spin_orbit_eV": 1.66, "least_direct_gap_with_spin_orbit_eV": 1.66}, "structure": {"cell": {"a": 4.712, "c": 15.343}, "sites": [["Rb", "2a", 0, 0, 0], ["Na", "2c", 0, 0.5, 0.25], ["Cd", "2d", 0, 0.5, 0.75], ["Te", "4e", 0, 0, 0.3651]], "relaxed_in": "r²SCAN+rVV10", "starting_structure": "a calculated one from the Alexandria database"}, "ground_state": {"method": "r²SCAN+rVV10", "program": "dft", "energy_above_hull_meV_per_atom": 10, "band_gap_eV": 1.53, "band_gap_with_spin_orbit_eV": 1.36, "magnetic_order": "none"}, "run_times": {"this_property": ["HSE06 single point with band energies, 2 runs (5 atoms): 8 s (32 k-points, bands at 1 k-point) and 22 s (75 k-points, bands at 3 k-points) on 16 vCPUs (Intel Xeon).", "HSE06+SOC single point with band energies (5 atoms, 32 k-points, bands at 1 k-point): 40 s on 16 vCPUs (Intel Xeon).", "Together these used 19 vCPU-minutes."]}}